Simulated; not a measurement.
{"formula": "Cu2AuGaTe4", "space_group": "I-42m", "property": "band gap", "method": {"name": "HSE06, without phonons or spin–orbit coupling", "program": "dft", "known_error": "In our tests HSE06 closed several narrow gaps, of up to 0.3 eV, and an optical one of 0.75 eV. A zero can also be false where the real crystal has a lower symmetry."}, "notes": ["The calculation keeps the crystal's symmetry, so it could miss a gap that needs orbitals or charges to order, or atoms to pair."], "values": {"band_gap_eV": 0.0, "band_gap_with_spin_orbit_eV": null}, "structure": {"cell": {"a": 6.013, "c": 11.877}, "sites": [["Cu", "4d", 0, 0.5, 0.25], ["Au", "2a", 0, 0, 0], ["Ga", "2b", 0, 0, 0.5], ["Te", "8i", 0.2462, 0.2462, 0.3658]], "relaxed_in": "r²SCAN+rVV10", "starting_structure": "a calculated one from the Alexandria database"}, "ground_state": {"method": "r²SCAN+rVV10", "program": "dft", "energy_above_hull_meV_per_atom": 46, "band_gap_eV": 0.0, "band_gap_with_spin_orbit_eV": 0.0, "magnetic_order": "none"}, "notes_on_the_results": {"notes": ["HSE06 with spin–orbit coupling wasn't run, since so plain a metal would have no gap with it either."]}, "run_times": {"this_property": ["HSE06 single point with band energies (8 atoms, 75 k-points, bands at 5 k-points): 25 s on 16 vCPUs (AMD EPYC).", "HSE06 single point (8 atoms, 75 k-points): 17 s on 16 vCPUs (AMD EPYC).", "Together these used 11 vCPU-minutes."]}}